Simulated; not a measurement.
{"formula": "V9S8", "space_group": "P1", "property": "surface energy and band edges", "of": {"face": "(0 1 0)", "terminations": ["2 S, with V at 0.29 Å beneath it as cut", "2 S, with V at 0.19 Å beneath it as cut"]}, "method": {"name": "r²SCAN on a slab, with HSE06 for the band edges that are marked so", "program": "dft", "known_error": "Magnets with a gap are untested, and on ten faces of other crystals ionisation energies were on average 0.8 eV too low in r²SCAN and 0.4 eV off in HSE06, and up to 1.7 and 1.1 too low."}, "notes": ["Those differ slightly, which adds to the error of any difference between the runs, and can by itself fail a check.", "The slab was started in the crystal's magnetic order, and no other was tried at the face.", "The band edges given are the crystal's own.", "The surface stress is rough: in our test on one face of a metal, it went from 0.8 to 1.9 N/m with the mesh and the thickness.", "The moments are sizes, for each element's outermost atoms, however deep those lie. Each is within a sphere whose radius is about 0.4 of its atom's shortest bond, so a change in that bond at the face changes the value by that alone.", "The slab's two sides differ, so its energy and stress are their means, and any pair of numbers is in the order of the terminations.", "The slab's atoms weren't shaken in DFT, so any distortion that orders the orbitals at the face may have been missed. In our tests with a U on six faces whose ions have a choice of orbitals, shaking lowered two surface energies, by 12 and 23%.", "The slab is bare and stoichiometric. A learned potential (PET-OMat) chose its cut and starting positions, from which r²SCAN relaxed it, with its middle held. A reconstruction may have been missed.", "The remaining notes are on the crystal's structure and ground state.", "r²SCAN can choose the wrong magnetic order, or give one to a crystal that really has none."], "caution": "Some of these results are doubtful; see the notes after them.", "values": {"mean_surface_energy_J_per_m2": 0.45, "ionisation_energy_eV": [5.08, 3.93], "electron_affinity_eV": [4.9, 3.76], "ionisation_energy_hse06_eV": [5.59, 4.27], "electron_affinity_hse06_eV": [4.77, 3.46], "work_function_eV": [5.0, 3.85], "mean_tensile_surface_stress_averaged_over_directions_N_per_m": 0.1, "outer_atoms_move_out_from_slab_middle_A": [{"S": -0.01}, {"S": 0.04}], "moment_within_spheres_of_topmost_atoms_μB": [{"V": 1.64}, {"V": 1.61}], "their_moment_within_spheres_in_the_crystal_μB": [{"V": 1.72}, {"V": 1.61}]}, "structure": {"cell": {"a": 6.93, "b": 6.479, "c": 6.722, "alpha": 87.77, "beta": 75.42, "gamma": 73.97}, "sites": [["V", "1a", 0, 0, 0], ["V", "1a", 0.0323, 0.6401, 0.2368], ["V", "1a", 0.1411, 0.8185, 0.6022], ["V", "1a", 0.1812, 0.4468, 0.8467], ["V", "1a", 0.368, 0.7227, 0.9215], ["V", "1a", 0.4922, 1.0349, 0.006], ["V", "1a", 0.5357, 0.6429, 0.2444], ["V", "1a", 0.6436, 0.8129, 0.6068], ["V", "1a", 0.8158, 0.7219, 0.9168], ["S", "1a", 0.2119, 0.9256, 0.2532], ["S", "1a", 0.3024, 0.0659, 0.7354], ["S", "1a", 0.3701, 0.4041, 0.1237], ["S", "1a", 0.4626, 0.537, 0.59], ["S", "1a", 0.7017, 0.931, 0.2573], ["S", "1a", 0.7951, 0.0646, 0.7405], ["S", "1a", 0.8755, 0.3964, 0.1113], ["S", "1a", 0.9711, 0.5392, 0.5873]], "relaxed_in": "r²SCAN", "starting_structure": "a guess, made by putting other elements into another crystal's structure, and relaxing or resizing it with learned potentials", "slab": {"atoms": 102, "thickness_A": 18.7, "surface_cell": {"a": 6.93, "b": 13.44, "gamma": 104.6}}}, "ground_state": {"method": "r²SCAN", "program": "dft", "energy_above_hull_meV_per_atom": 137, "magnetic_order": "antiferromagnetic"}, "notes_on_the_results": {"notes": ["The slab has no gap. That may be because its faces have states of their own or charge passes between them, but also because its d or f electrons have filled other orbitals than in the crystal, so all its values are doubtful.", "HSE06 was run on a mesh that is coarse for a slab with no gap, so its band edges are less sure.", "The cut breaks 6.7 V–S (2.40 to 2.55 Å) bonds per nm², besides 2.2 V–V (3.27 Å) contacts, for the two new faces together.", "The remaining notes are on the crystal's structure and ground state.", "The crystal's relaxation moved far from the starting structure.", "Calculated moments can open a gap as narrow as this crystal's in one that is really a metal, as r²SCAN's do in TaSe₂, though a real gap may also be wider."]}, "run_times": {"this_property": ["The learned potential PET-OMat, first guess at the structure, which DFT may not use (34 atoms): 10 s on 4 vCPUs (Intel Xeon).", "The learned potential PET-OMat, screening and relaxations of candidate slabs, 3 runs: from 1.9 min (at most 96 atoms, 1 face) to 4.4 min (at most 200 atoms, 11 faces) on 16 vCPUs (AMD EPYC), summing to 8.4 min.", "r²SCAN single point, 9 runs (spin-polarised): from 38 s (68 atoms, 6 k-points, cell with vacuum) to 9.0 min (68 atoms, 40 k-points, cell with vacuum) on 16 vCPUs (AMD EPYC), summing to 30 min.", "r²SCAN single point, 5 runs (spin-polarised): from 4.4 min (34 atoms, 440 k-points) to 8.4 min (102 atoms, 40 k-points, cell with vacuum) on 32 vCPUs (AMD EPYC), summing to 27 min.", "r²SCAN relaxation in a fixed cell, 6 runs (spin-polarised, cell with vacuum): from 80 s (68 atoms, 8 k-points, 6 steps) to 9.9 min (102 atoms, 18 k-points, 6 steps) on 16 vCPUs (AMD EPYC), summing to 27 min.", "HSE06 single point with band energies, 2 runs (34 atoms, 18 k-points, spin-polarised): 2.4 min (bands at 7 k-points) and 2.6 min (bands at 5 k-points) on 32 vCPUs (AMD EPYC).", "PBEsol+U single point, 2 runs (34 atoms, 8 k-points, spin-polarised): 43 to 59 s each on 4 vCPUs (AMD EPYC).", "PBEsol+U search for the lowest filling of the orbitals (34 atoms, 8 k-points, spin-polarised, light settings): 1.7 min on 4 vCPUs (AMD EPYC).", "HSE06 single point with band energies (34 atoms, 18 k-points, bands at 5 k-points, spin-polarised): 20 min on 32 vCPUs (AMD EPYC).", "r²SCAN single point with band energies, 2 runs (34 atoms, bands at 1 k-point, spin-polarised): 24 s (18 k-points) and 49 s (45 k-points) on 16 vCPUs (AMD EPYC).", "r²SCAN single point with band energies (102 atoms, 40 k-points, bands at 17 k-points, spin-polarised, cell with vacuum): 11 min on 32 vCPUs (AMD EPYC).", "HSE06 single point, with its SCF unconverged, 2 runs (68 atoms, 6 k-points, spin-polarised, cell with vacuum): 15 to 17 min each on 32 vCPUs (AMD EPYC).", "HSE06 single point, 2 runs (68 atoms, 6 k-points, spin-polarised, cell with vacuum): 5.6 to 6.6 h each on 32 vCPUs (AMD EPYC).", "Together these used 457 vCPU-hours.", "These runs were for 2 cuts of its faces together."]}}